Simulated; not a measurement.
{"formula": "ScNiGa4", "space_group": "Cmcm", "property": "relaxed structure and formation energy", "method": {"name": "r²SCAN", "program": "dft", "known_error": "On alloys and other crystals with few anions or none in our tests, it missed measured formation enthalpies by 0.05 eV per atom and volumes by 1.5% on average. Its competing phases and elements may have used any of our builds. Put on one zero, their energies agreed within 0.13 meV per atom in nine of ten, but about one magnetic run in fifty ended in another state."}, "notes": ["A learned potential took the relaxation's first steps, and DFT finished it. No distortion of lower symmetry was looked for, except any that an order of spins or orbitals brings, so the crystal may be unstable against one.", "The hull is built from a list of measured and predicted phases of these elements, in the same method. Most of those were relaxed by a learned potential and then loosely by DFT, which in a few left the potential's cell as it was.", "In our tests the cohesive energies of 22 transition metals missed by 0.4 eV per atom on average, and a compound carries its elements' errors in proportion.", "The states at the Fermi level are averaged over about 0.1 eV.", "A label such as Ga1 counts that element's sites, in the structure's order.", "The formation energy is relative to hcp Sc (ferromagnetic in r²SCAN, unlike the real metal; the moments lower that metal by about 40 meV per Sc atom), ferromagnetic fcc Ni and α-Ga.", "Our list of phases has no other structure of this formula, so none was compared."], "structure": {"cell": {"a": 3.962, "b": 14.636, "c": 6.529}, "sites": [["Sc", "4c", 0, 0.376, 0.25], ["Ni", "4c", 0, 0.7247, 0.25], ["Ga", "4a", 0, 0, 0], ["Ga", "4c", 0, 0.5655, 0.25], ["Ga", "8f", 0, 0.1831, 0.0491]], "relaxed_in": "r²SCAN", "before_relaxation": {"source": "a guess, made by putting other elements into another crystal's structure, and relaxing or resizing it with learned potentials", "space_group": "Cmcm", "cell": {"a": 3.981, "b": 14.685, "c": 6.458}, "sites": [["Sc", "4c", 0, 0.3768, 0.25], ["Ni", "4c", 0, 0.7241, 0.25], ["Ga", "4a", 0, 0, 0], ["Ga", "4c", 0, 0.5658, 0.25], ["Ga", "8f", 0, 0.1829, 0.0482]]}}, "values": {"formation_energy_eV_per_atom": -0.491, "energy_above_hull_meV_per_atom": 25, "cohesive_energy_eV_per_atom": 3.83, "band_gap_eV": 0.0, "states_at_fermi_level_per_eV_per_atom": 0.29, "unenhanced_sommerfeld_coefficient_mJ_per_K2_per_mol_of_atoms": 0.68, "density_g_per_cm3": 6.71, "volume_Å3_per_atom": 15.77, "magnetic_order": "none", "dimensions_of_bonding": 3, "is_polar": false, "nearest_neighbours_Å": {"Ni–Ga": 2.33, "Ga–Ga": 2.62, "Sc–Ga": 2.77}, "neighbours": {"Sc": "13 Ga at 2.77 to 3.37 Å and 2 Ni at 2.97 Å", "Ni": "7 Ga (1 at 2.33, 2 at 2.37 and 4 at 2.45 Å) and 2 Sc at 2.97 Å", "Ga1": "8 Ga (2 at 2.70, 4 at 2.74 and 2 at 3.26 Å) and 4 Sc at 3.14 Å [distorted cuboctahedron]", "Ga2": "1 Ni at 2.33 Å, 8 Ga (4 at 2.74 and 4 at 2.93 Å) and 3 Sc (1 at 2.77 and 2 at 3.37 Å)", "Ga3": "3 Ni (1 at 2.37 and 2 at 2.45 Å), 6 Ga at 2.62 to 2.93 Å and 3 Sc (2 at 2.91 and 1 at 3.11 Å)"}, "shortest_distances_of_other_pairs_Å": {"Ni–Ni": 3.89, "Sc–Sc": 3.96}, "lowest_mixture_of_other_formulas": [{"formula": "ScNiGa5", "space_group": "P4/mmm", "share_of_atoms": 0.667, "formation_energy_eV_per_atom": -0.466, "structure_is_from": "the Materials Project"}, {"formula": "Sc3NiGa5", "space_group": "P-62m", "share_of_atoms": 0.214, "formation_energy_eV_per_atom": -0.721, "structure_is_by_analogy": true}, {"formula": "Ni2Ga3", "space_group": "P-3m1", "share_of_atoms": 0.119, "formation_energy_eV_per_atom": -0.426, "structure_is_from": "the Materials Project"}], "energy_above_that_mixture_meV_per_atom": 25}, "notes_on_the_results": {"notes": ["The relaxed crystal is itself among the listed phases, one built by analogy with a form of LuNiGa₄.", "No lower state came from starting with parallel or opposed spins."]}, "run_times": {"relaxation_and_ground_state": ["The learned potential PET-OMat, first guess at the structure, which DFT may not use (12 atoms): 7 s on 4 vCPUs (AMD EPYC).", "r²SCAN single point, 8 runs (12 atoms): from 12 s (162 k-points, light settings) to 30 s (162 k-points, spin-polarised, light settings) on 4 vCPUs, summing to 2.4 min.", "r²SCAN single point, 5 runs: from 12 s (12 atoms, 480 k-points) to 24 s (24 atoms, 96 k-points, spin-polarised, light settings) on 16 vCPUs (AMD EPYC), summing to 88 s.", "r²SCAN relaxation, 2 runs (12 atoms): 14 s (240 k-points, 6 steps) and 17 s (480 k-points, 4 steps) on 16 vCPUs (AMD EPYC).", "r²SCAN single point with band energies (12 atoms, 240 k-points, bands at 217 k-points): 15 s on 16 vCPUs (AMD EPYC).", "Together these used 46 vCPU-minutes."]}}